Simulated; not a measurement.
{"formula": "Rb2SnSe2S", "space_group": "P-1", "property": "effective masses", "method": {"name": "r²SCAN+rVV10 without spin–orbit coupling or phonons, as the bare bands' conductivity masses, averaged over each edge's carriers at 300 K", "program": "The DFT code and BoltzTraP2 26.3.1", "known_error": "We have no test on bands as narrow as its holes', whose masses depend strongly on the functional, and whose real carriers often hop as small polarons, while in our tests the electrons' masses of 12 semiconductors were 8% off HSE06's."}, "notes": ["A carrier's mass is the harmonic mean over directions.", "The distance to the next band is the least at one k-point, among the states within 0.1 eV of the edge.", "Spin–orbit coupling on its heavy atoms can change the masses markedly.", "Coordinates of k are in the reciprocal axes of the conventional cell.", "The remaining notes are on the crystal's structure and ground state.", "The gap in r²SCAN+rVV10 is typically 20 to 30% too narrow, by our tests."], "structure": {"cell": {"a": 7.065, "b": 7.827, "c": 8.713, "alpha": 75.09, "beta": 71.4, "gamma": 66.92}, "sites": [["Rb", "2i", 0.0868, 0.1949, 0.1399], ["Rb", "2i", 0.3504, 0.5482, 0.3147], ["Sn", "2i", 0.3638, 0.0584, 0.6894], ["Se", "2i", 0.1541, 0.3882, 0.7249], ["Se", "2i", 0.3814, 0.8086, 0.9295], ["S", "2i", 0.278, 0.9523, 0.4815]], "relaxed_in": "r²SCAN+rVV10", "starting_structure": "a calculated one from the Open Quantum Materials Database"}, "values": {"electron_mass_mₑ": 0.45, "electron_masses_by_direction_mₑ": {"at 19° from [01−1]": 0.37, "at 24° from [1−1−1]": 0.46, "at 10° from [101]": 0.56}, "electron_density_of_states_mass_mₑ": 0.43, "effective_density_of_conduction_states_at_300_K_per_cm3": 7.1e+18, "conduction_bottom_at": "Γ", "distance_to_the_next_conduction_band_eV": 0.35, "hole_mass_mₑ": 3.5, "hole_masses_by_direction_mₑ": {"at 5° from a": 1.6, "at 9° from the normal to the ab plane": 4.4, "at 2° from the normal to the ac plane": 40}, "hole_density_of_states_mass_mₑ": 4.9, "effective_density_of_valence_states_at_300_K_per_cm3": 2.7e+20, "valence_top_at": "zone-boundary point k = (0, 0.5, 0.5)", "distance_to_the_next_valence_band_eV": 0.0}, "ground_state": {"method": "r²SCAN+rVV10", "program": "dft", "energy_above_hull_meV_per_atom": 0, "magnetic_order": "none"}, "run_times": {"this_property": ["r²SCAN+rVV10 single point with band energies, 5 runs (12 atoms, 36 k-points): from 9 s (bands at 62 k-points) to 25 s (bands at 320 k-points) on 16 vCPUs (AMD EPYC), summing to 82 s.", "BoltzTraP2, band interpolation and Boltzmann transport (12 atoms, 8 bands, 589 irreducible k-points): 9 s on 4 vCPUs (AMD EPYC).", "Together these used 22 vCPU-minutes."]}}